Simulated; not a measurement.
{"film": "amorphous La₂O₃", "guest": "Nb", "charge": "+5", "method": "Plane-wave PAW DFT in our DFT code, at Γ, in fixed periodic cells with one added atom of the guest. Many starts were proposed by a learned potential, and r²SCAN found every structure here, with a cutoff of 330 eV, coarse grids and a held total spin. Energies are single points at those structures, with a free spin and the program's search for lower electronic states, in r²SCAN, r²SCAN+rVV10 and PBEsol at 570 eV, and in HSE06 and DD-PBE0 at 510 eV. (The cutoffs are smooth, and the program's warnings quote their upper ends, 10% higher.) Another method may prefer another site, spin or path than r²SCAN's. DD-PBE0 is PBE0 with 1/ε∞ of exact exchange, here 0.24. A full shell with a wide gap was tested for a magnetic state only in r²SCAN. There is no spin–orbit coupling, and no thermal or zero-point term. A cell's highest filled and lowest empty Kohn–Sham levels are given where they lie at the guest, shifted for its images, which can put them outside the gap.", "cells": "The film is modelled by 6 periodic cells, with no surface, which were chosen from 9 for a low energy and a wide gap. First the learned potential PET-MAD-S 1.6 quenched them from the melt at a median rate of about 400 K/ps, with springs to keep hot anions from pairing. r²SCAN, in an earlier build of our DFT code, then aged each by keeping whichever of over 100 local disturbances lowered it, and r²SCAN+rVV10 relaxed it to zero stress. This record uses 1 of them. Cell 2 is left out, as its film partly crystallised during the searches. Cell 3 is left out, as its film partly crystallised during the searches.", "check_against_measurements": "This film and charge haven't been checked. In the method's main check, which it missed, singly charged ions' barriers in SiO₂ and As₂Se₃ were about a quarter too low. Six looser comparisons were from 56% too low to 31% too high, and four disputed or doubtful measurements were missed by factors of 2 to 9.", "known_errors": "Cells' barriers scatter by a median 21% of their mean. A missed chain leaves a barrier too high, and a missed site too low. Searched twice as hard from another seed, 11 barriers under 2.8 eV moved by a mean of 7% (37% at worst). Higher ones are usually too high: 11 moved by a mean of 12% (39% at worst), mostly downwards. The RPA, at r²SCAN's structures, differed from 113 full shells' barriers by a mean of 4%, and VASP's r²SCAN from 14 barriers by 1%. In cells four times as large, 9 barriers at charge +1 moved by a mean of 1.4%, and 3 other saddles weren't found again. Real films have rarer and deeper traps, and other defects, than a few small cells do.", "film_alone": {"atoms_in_a_cell": {"La": 42, "O": 63}, "density_g_per_cm3": 6.28, "r²SCAN_permittivity_at_Γ_as_a_median_of_three_cells": {"static": 26.45, "optical": 4.24}, "gap_at_Γ_eV": {"r²SCAN": 3.87, "r²SCAN+rVV10": 3.78, "PBEsol": 3.37, "HSE06": 4.91, "DD-PBE0": 5.56}}, "definitions": "A cell's barrier is the highest top on the lowest chain of hops found that takes the guest from its lowest site to a site at least 10 Å away, and counts from the lowest site. The search, in r²SCAN, pulled the guest from the low sites in many directions, ran elastic bands between some of them, converged the saddles that mattered, and relaxed to both sides of each. The other methods were run only at the first site and r²SCAN's one or two highest tops, so they can miss their own highest. It's that atom's own barrier, with no field and no other defect. The charge is the whole cell's, and the barrier has no correction for its images. The film's strain energy is that of its atoms as they stand, with the guest taken away, over the untouched film. Its lasting change compares the last site with the first, each emptied and relaxed. Two of the film's atoms count as bonded up to 0.33 Å over their covalent radii's sum, unless both are Si, Ge, B or P and they share two or more N, O or C neighbours. A bond is listed as broken or made only if their distance also changes by over 0.5 Å, and a metal's contacts with metals, Si or Ge aren't listed.", "this_charge's_mean_energy_over_the_stablest_at_mid-gap_eV": {"r²SCAN": 0.0, "HSE06": 0.0}, "mean_barrier_eV": {"r²SCAN": 7.75, "r²SCAN+rVV10": 7.76, "PBEsol": 7.02, "HSE06": 7.79, "DD-PBE0": 7.82}, "methods_spread_percent_of_r²SCAN's": 10, "rates": {"about": "log₁₀ of the rate a second of such a move, from each method's mean barrier, with an assumed prefactor of 10¹³ a second, no field, and the film and the charge unchanged. An error of 0.2 eV is 1.5 powers of ten at 400 °C.", "100 °C": {"r²SCAN": -91.7, "r²SCAN+rVV10": -91.8, "PBEsol": -81.8, "HSE06": -92.2, "DD-PBE0": -92.6, "r²SCAN's_slowest_and_fastest_cells": [-91.6, -91.6]}, "400 °C": {"r²SCAN": -45.0, "r²SCAN+rVV10": -45.1, "PBEsol": -39.6, "HSE06": -45.3, "DD-PBE0": -45.5, "r²SCAN's_slowest_and_fastest_cells": [-45.0, -45.0]}}, "by_cell": {"cell 1": {"search": "149 pulls and 7 bands met 162 sites and 1 converged saddles, in 13,193 force calls, of which the last 5,565 gained little or nothing.", "barrier_eV": {"r²SCAN": 7.75, "r²SCAN+rVV10": 7.76, "PBEsol": 7.02, "HSE06": 7.79, "DD-PBE0": 7.82}, "r²SCAN": {"lowest_site": {"film's_bonds_changed": {"broken": {"La–O": 38}, "made": {"La–O": 31}}, "neighbours_Å": "O 1.99, O 1.99, O 1.99, O 2.01, O 2.02, O 2.06", "guest's_Bader_charge_e": 2.81, "cell's_moment_μB": 0, "lowest_empty_level": {"over_the_film's_valence_edge_eV": 3.02, "share_on_the_guest": 0.41}, "film's_strain_energy_eV": 12.81, "atoms_within_3.6_Å_of_the_guest_xyz": "O -0.32 1.40 1.37; O 1.13 -1.10 1.21; O 1.54 0.99 -0.77; O -1.94 -0.48 0.22; O 0.08 -1.51 -1.34; O -0.87 1.14 -1.49; La -2.19 -0.43 -2.58; La 3.39 0.25 0.42; La -1.96 2.81 -0.27; La -2.35 -0.06 2.64"}, "highest_top": {"distance_from_the_lowest_site_Å": 2.2, "film's_bonds_changed_since_then": {"broken": {"La–O": 15}, "made": {"La–O": 14}}, "neighbours_Å": "O 1.86, O 1.89, O 1.91, O 1.96, O 2.12, La 2.86", "guest's_Bader_charge_e": 2.67, "cell's_moment_μB": 0, "lowest_empty_level": {"over_the_film's_valence_edge_eV": 2.42, "share_on_the_guest": 0.46}, "film's_strain_energy_eV": 18.4, "atoms_within_3.6_Å_of_the_guest_xyz": "O -0.95 -0.82 1.37; O 1.65 -0.16 0.90; O 0.42 -1.44 -1.19; O -0.84 0.86 -1.55; O -0.51 1.85 0.90; La 1.60 2.35 -0.22; O 2.12 0.99 -2.02; La -3.13 0.38 -1.10; La 2.52 -2.22 -0.34; La 0.47 -0.12 -3.39; La -1.80 1.20 2.75"}, "hops": [{"top_eV": 7.75, "top_is": "the highest point of a pull or a band, as no saddle converged", "neighbours_at_the_top_Å": "O 1.86, O 1.89, O 1.91, O 1.96, O 2.12, La 2.86", "next_site_eV": 0.72, "neighbours_there_Å": "O 1.91, O 1.98, O 1.99, O 1.99, O 2.09, O 2.16", "guest_moves_Å": 0.9, "film's_largest_move_Å": 2.9}, {"top_eV": 3.81, "top_is": "the highest point of a pull or a band, as no saddle converged", "neighbours_at_the_top_Å": "O 1.99, O 1.99, O 2.00, O 2.02, O 2.05, O 2.05", "next_site_eV": 0.47, "neighbours_there_Å": "O 1.98, O 2.00, O 2.01, O 2.01, O 2.04, O 2.06", "guest_moves_Å": 0.4, "film's_largest_move_Å": 2.5}, {"top_eV": 3.65, "top_is": "the highest point of a pull or a band, as no saddle converged", "neighbours_at_the_top_Å": "O 1.94, O 1.95, O 2.00, O 2.02, O 2.10, O 2.12", "next_site_eV": 1.81, "neighbours_there_Å": "O 1.86, O 1.89, O 1.94, O 1.95, O 2.10", "guest_moves_Å": 1.1, "film's_largest_move_Å": 1.5, "lesser_sites_passed": 1}, {"top_eV": 6.82, "top_is": "the highest point of a pull or a band, as no saddle converged", "neighbours_at_the_top_Å": "O 1.84, O 1.95, O 1.97, O 1.99, O 1.99", "next_site_eV": 2.31, "neighbours_there_Å": "O 1.93, O 1.94, O 2.00, O 2.00, O 2.07, O 2.22", "guest_moves_Å": 5.1, "film's_largest_move_Å": 3.1, "lesser_sites_passed": 9}, {"top_eV": 6.77, "top_is": "the highest point of a pull or a band, as no saddle converged", "neighbours_at_the_top_Å": "O 1.84, O 1.86, O 1.90, O 1.91, O 2.54", "next_site_eV": 3.1, "neighbours_there_Å": "O 1.84, O 1.88, O 1.94, O 2.00, O 2.03", "guest_moves_Å": 2.1, "film's_largest_move_Å": 2.2, "lesser_sites_passed": 1}, {"top_eV": 5.46, "neighbours_at_the_top_Å": "O 1.85, O 1.93, O 1.95, O 2.08, O 2.14, O 2.43, O 2.78, La 2.95", "next_site_eV": 2.88, "neighbours_there_Å": "O 1.92, O 1.94, O 1.98, O 2.00, O 2.04, O 2.07", "guest_moves_Å": 2.6, "film's_largest_move_Å": 1.1, "lesser_sites_passed": 1}], "film's_bonds_changed_at_the_end": {"broken": {"La–O": 49}, "made": {"La–O": 57}}, "lasting_change_in_the_film_eV": 2.04}}}, "doubts": ["Some of these results are doubtful; see the notes after them."], "notes_on_the_results": {"doubts": ["The highest top in cell 1 is the highest point of a pull or a band, as no saddle converged, so it's rough, and more often too high than too low.", "In cell 1 the guest leaves the film damaged, so a lower way probably exists, which may be a collective one.", "In cell 1 a clearly lower chain goes 9.5 Å, so the barrier depends much on the distance that is asked."]}, "run_times": ["further relaxations at one charge, in r²SCAN at the searches' cutoff, in our DFT code (106 atoms): 143 s on one H100.", "a stretch of the search for hops, in r²SCAN at the searches' cutoff, in our DFT code, 2 runs (106 atoms): 537 to 1,118 s each on one H100.", "searches for saddles and their ends with a learned potential, and not DFT, 2 runs (106 atoms): 691 to 1,038 s each on one shared H100.", "single points in r²SCAN, with the search for lower states, in our DFT code, 4 runs (105 to 106 atoms): 364 to 939 s each on 8 vCPUs (AMD EPYC 9755).", "single points in r²SCAN, then r²SCAN+rVV10, then PBEsol, with the search for lower states, in our DFT code, 2 runs (106 atoms): 217 to 297 s each on 8 vCPUs (AMD EPYC 9755).", "single points in HSE06, then DD-PBE0, with the search for lower states, in our DFT code, 2 runs (106 atoms): 26 to 27 s each on one H100.", "relaxations of the film with the guest taken out, in r²SCAN at the searches' cutoff, in our DFT code (105 atoms): 1,316 s on 4 vCPUs (AMD EPYC 9755)."]}